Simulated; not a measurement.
{"material": "amorphous SiO₂/largely crystalline HfO₂ with an oxide layer of C, at 3.6×10¹⁴ cations/cm²", "family": "thinner and thicker dipole layers between amorphous silica and largely crystalline hafnia", "design": {"dopant": "C", "codopant": null, "share": 50, "cations": 4}, "added_cations_1e14_per_cm2": {"C": 3.63}, "method": "Learned potentials made this structure. NEP89 quenched the two films, and PET-MAD relaxed them, and then, with every mass set to 25 u, melted the middle of the stack at 5000 K, held it at 3200 K for 4.5 ps, cooled it to 1400 K in 9 ps and then to 100 K, and relaxed it. r²SCAN at 500 eV (PAW, Γ point, dipole correction) then relaxed it for up to 12 steps, towards 0.12 eV/Å. Atoms tagged 0 stayed where the potentials put them, and those tagged 2 moved as one body. The undoped stacks' and crystalline oxides' values were calculated beforehand in the DFT code, with the same PAW files. A threshold shift is the vacuum step of a blank, which is the same stack with a layer of HfO₂, less this stack's. In trials with C alone, at eight cations a cell, no chain of bonds joined the silica to the hafnia in 12 of 16 cells. The shift of such a cell is that of two separate faces with the oxide between them, and not of a bonded gate stack. About half of the carbon was free CO₂. The blank's layer has as many cations as this one. What HSE06 adds to the blank is taken from a blank with eight. No cell was tested for whether bonds still join the silica to the hafnia.", "check_against_measurements": "At this dose the method failed its check. With La, Al and Y, mean shifts from the blank were 0.165 V off, where predicting no shift gives 0.166, though the three came out in the measured order. From the stack with no layer, which wasn't the check's zero, they were 0.05 V off. The measured values were interpolated or scaled from other doses, and the other elements and quantities are unchecked at this one. No measured shift was compared for C.", "limits": "There is no silicon channel, gate metal or fixed charge, and the layer was put at the interface by hand. The potentials have no explicit long-range electrostatics. PET-MAD's energies favour large dipoles more than r²SCAN's do, so it probably exaggerates differences between layers. The slab's free faces can set its gap. The melt's height is fixed by an assumed volume for each oxide, which the added thickness mostly repeats.", "note": "This is one small glass. Its step scatters from glass to glass by 0.6 to 1.2 V, depending on the layer, so only the mean of many is a prediction. A state's shares are as the DFT code divides it among the atoms, and another division would give other shares.", "zero_of_the_shifts": "The blank only adds HfO₂ to HfO₂, which should shift nothing, yet its vacuum step lies 0.21 ± 0.05 V from that of the stack with no layer, for an unknown cause. So the zero of these shifts is unsure by about that much, and those from the blank were mostly more negative than the measured ones.", "r2SCAN": {"vacuum_step_hafnia_less_silica_eV": -1.453, "slab_gap_eV": 3.802, "highest_filled_state_shares": {"O": 0.94, "Si": 0.01, "Hf": 0.01, "C": 0.04}, "lowest_empty_state_shares": {"O": 0.41, "Si": 0.0, "Hf": 0.59, "C": 0.0}, "threshold_shift_V": -0.162, "largest_force_left_eV_per_angstrom": 0.873, "dopants": {"C": {"effective_coordination_number": 2.18, "oxygen_bond_angstrom": 1.187, "share_of_its_oxygens_on_Si": 0.11, "share_of_its_oxygens_on_Hf": 0.11}}, "Si_O_Si_bridges": 45, "oxygens_on_one_Si": 5, "O_O_bonds": 0}, "structure_from_the_learned_potentials": {"cell_angstrom": [10.5, 10.5, 28.0], "elements": "O O Si O O O O Si O O O Si O O O Si O Si Si O O O O O O O Si O Si Si O O O Si O O Si O Si O Si O O O O Si O O Si O Si O O O O Si O O Si O O Si Si O O Si Si O Si Si O O O O Hf O O O O O O O O O Hf Hf O Hf Hf O O Hf O Hf O O O Hf O Hf Hf O O O O O O Hf Hf O O O Hf Hf O O Hf O Hf O O Hf O O O Hf O O O O Hf Hf O Hf O O O Hf O O O O Hf Hf C O O C O O C O O O O C", "tags": "100010011000011001001011001001101010111110011001111100111000010011110011221211122212221211122112112121212221221112121211222212211112221121112121111111111111", "positions_angstrom": [[6.514, 9.053, 9.713], [10.329, 9.98, 5.264], [3.38, 1.358, 5.967], [6.757, 5.049, 8.16], [10.333, 6.11, 11.301], [6.169, 8.656, 5.463], [4.841, 9.188, 7.646], [3.866, 8.608, 11.439], [6.033, 5.757, 13.393], [3.032, 5.545, 5.038], [8.821, 7.913, 5.339], [7.364, 7.682, 6.007], [7.902, 3.769, 6.192], [8.831, 7.697, 9.842], [3.3, 1.754, 10.456], [0.332, 0.782, 6.082], [10.494, 8.426, 7.372], [4.18, 1.998, 9.029], [10.331, 9.633, 8.461], [9.469, 2.91, 8.188], [7.768, 7.004, 12.011], [4.723, 3.605, 8.788], [5.958, 5.376, 10.696], [5.303, 0.814, 9.239], [10.488, 4.592, 6.483], [1.016, 7.548, 5.073], [10.362, 4.981, 10.149], [3.54, 8.05, 5.701], [9.413, 3.357, 6.627], [6.207, 6.429, 11.953], [9.885, 9.878, 19.306], [0.295, 0.471, 7.685], [1.064, 4.883, 9.067], [10.304, 8.426, 5.742], [5.035, 7.579, 11.859], [1.853, 0.997, 5.646], [1.031, 9.137, 11.316], [1.035, 3.728, 13.225], [2.888, 1.257, 14.803], [9.912, 9.981, 14.674], [3.013, 0.817, 11.807], [9.912, 2.078, 5.76], [6.963, 6.157, 5.703], [7.206, 3.17, 9.855], [8.96, 5.129, 9.314], [3.625, 4.202, 5.804], [1.872, 6.428, 7.204], [2.306, 8.164, 11.673], [7.857, 8.599, 8.952], [3.928, 8.97, 9.869], [6.088, 4.331, 9.442], [0.738, 9.276, 9.732], [3.558, 1.579, 7.574], [3.666, 2.724, 5.115], [6.351, 4.46, 15.605], [5.151, 9.695, 9.115], [4.076, 10.101, 12.075], [4.324, 0.111, 5.5], [2.386, 6.914, 5.72], [5.187, 4.408, 6.172], [7.48, 7.823, 7.606], [9.228, 7.328, 11.354], [4.714, 9.126, 6.044], [2.556, 3.998, 7.028], [10.146, 8.546, 11.988], [8.758, 3.497, 9.514], [5.692, 5.793, 14.984], [1.511, 0.137, 11.784], [6.7, 4.818, 6.549], [1.29, 4.928, 7.44], [0.831, 1.31, 14.639], [8.752, 9.922, 8.708], [6.411, 5.728, 22.897], [1.161, 8.482, 21.137], [2.742, 3.363, 17.444], [1.153, 5.755, 20.945], [9.928, 3.455, 10.688], [1.118, 4.663, 17.373], [8.266, 2.224, 17.22], [4.665, 8.484, 21.125], [4.664, 0.509, 20.94], [6.412, 0.478, 22.893], [6.543, 4.564, 19.232], [2.909, 5.73, 22.891], [9.914, 9.602, 21.434], [8.16, 1.765, 22.53], [3.208, 7.064, 18.368], [8.16, 7.014, 22.527], [1.147, 0.75, 18.792], [3.105, 1.79, 18.66], [9.92, 4.634, 19.351], [4.661, 1.767, 22.524], [4.66, 3.233, 21.134], [4.662, 0.38, 18.829], [6.259, 7.047, 18.684], [9.911, 8.167, 22.962], [1.878, 5.933, 14.794], [8.051, 0.754, 18.713], [6.409, 8.17, 22.949], [4.636, 5.753, 18.87], [4.661, 7.019, 22.518], [2.838, 4.645, 19.321], [6.409, 2.919, 22.958], [6.462, 9.856, 19.304], [1.157, 3.23, 21.134], [9.908, 5.725, 22.897], [8.167, 8.479, 21.137], [9.911, 8.599, 17.756], [9.906, 4.349, 21.427], [9.908, 2.917, 22.955], [6.077, 7.19, 15.744], [8.373, 4.706, 17.355], [8.239, 6.031, 18.833], [2.908, 4.35, 21.427], [1.049, 7.515, 17.253], [2.914, 8.169, 22.948], [2.713, 8.796, 17.009], [9.914, 0.477, 22.906], [9.921, 3.345, 17.8], [3.196, 7.609, 15.474], [2.909, 2.918, 22.954], [2.914, 9.602, 21.423], [8.167, 0.503, 20.949], [4.662, 5.754, 20.942], [0.97, 9.978, 17.24], [1.159, 1.766, 22.526], [2.916, 0.478, 22.891], [6.098, 1.745, 18.336], [1.011, 2.172, 17.304], [4.733, 9.461, 17.345], [6.648, 3.569, 17.355], [6.411, 4.351, 21.428], [8.158, 3.226, 21.134], [1.158, 7.016, 22.526], [9.842, 1.852, 19.163], [9.984, 7.149, 19.196], [8.158, 5.754, 20.945], [1.274, 6.104, 18.755], [3.097, 1.615, 13.237], [2.811, 9.814, 19.19], [1.157, 0.507, 20.945], [8.365, 7.381, 17.281], [6.418, 9.602, 21.423], [6.562, 8.413, 17.254], [0.134, 0.372, 14.666], [4.616, 4.252, 17.532], [8.61, 0.649, 11.544], [1.901, 4.332, 12.748], [6.789, 0.703, 12.978], [3.25, 2.51, 15.685], [7.693, 0.677, 12.253], [2.755, 4.88, 12.182], [2.939, 10.321, 15.422], [8.138, 9.858, 17.264], [4.045, 5.576, 15.072], [2.958, 6.375, 15.094]]}, "structure_after_r2SCAN": {"cell_angstrom": [10.5, 10.5, 28.0], "elements": "O O Si O O O O Si O O O Si O O O Si O Si Si O O O O O O O Si O Si Si O O O Si O O Si O Si O Si O O O O Si O O Si O Si O O O O Si O O Si O O Si Si O O Si Si O Si Si O O O O Hf O O O O O O O O O Hf Hf O Hf Hf O O Hf O Hf O O O Hf O Hf Hf O O O O O O Hf Hf O O O Hf Hf O O Hf O Hf O O Hf O O O Hf O O O O Hf Hf O Hf O O O Hf O O O O Hf Hf C O O C O O C O O O O C", "tags": "100010011000011001001011001001101010111110011001111100111000010011110011221211122212221211122112112121212221221112121211222212211112221121112121111111111111", "positions_angstrom": [[6.496, 9.08, 9.696], [10.329, 9.98, 5.264], [3.38, 1.358, 5.967], [6.757, 5.049, 8.16], [10.3, 6.162, 11.283], [6.169, 8.656, 5.463], [4.841, 9.188, 7.646], [3.82, 8.724, 11.426], [5.888, 5.816, 13.252], [3.032, 5.545, 5.038], [8.821, 7.913, 5.339], [7.364, 7.682, 6.007], [7.902, 3.769, 6.192], [8.804, 7.716, 9.83], [3.252, 1.771, 10.387], [0.332, 0.782, 6.082], [10.494, 8.426, 7.372], [4.175, 2.016, 9.013], [10.331, 9.633, 8.461], [9.469, 2.91, 8.188], [7.72, 7.052, 11.98], [4.723, 3.605, 8.788], [5.905, 5.467, 10.616], [5.332, 0.864, 9.217], [10.488, 4.592, 6.483], [1.016, 7.548, 5.073], [10.368, 5.032, 10.135], [3.54, 8.05, 5.701], [9.413, 3.357, 6.627], [6.151, 6.525, 11.859], [9.555, 10.12, 19.076], [0.295, 0.471, 7.685], [1.076, 4.905, 9.065], [10.304, 8.426, 5.742], [5.019, 7.711, 11.781], [1.853, 0.997, 5.646], [0.986, 9.168, 11.313], [0.771, 4.01, 13.54], [2.624, 1.478, 14.669], [9.588, 10.308, 14.463], [2.918, 0.897, 11.755], [9.912, 2.078, 5.76], [6.963, 6.157, 5.703], [7.214, 3.235, 9.884], [8.985, 5.162, 9.264], [3.625, 4.202, 5.804], [1.872, 6.428, 7.204], [2.282, 8.228, 11.662], [7.841, 8.624, 8.94], [3.882, 9.13, 9.868], [6.07, 4.357, 9.433], [0.727, 9.258, 9.724], [3.558, 1.579, 7.574], [3.666, 2.724, 5.115], [5.975, 4.565, 15.42], [5.148, 9.748, 9.097], [3.984, 10.202, 12.111], [4.324, 0.111, 5.5], [2.386, 6.914, 5.72], [5.187, 4.408, 6.172], [7.48, 7.823, 7.606], [9.19, 7.373, 11.347], [4.714, 9.126, 6.044], [2.556, 3.998, 7.028], [10.094, 8.601, 11.977], [8.766, 3.542, 9.501], [5.392, 5.922, 14.788], [1.428, 0.19, 11.736], [6.7, 4.818, 6.549], [1.29, 4.928, 7.44], [0.644, 1.527, 14.454], [8.751, 9.934, 8.693], [6.098, 5.978, 22.68], [0.848, 8.732, 20.919], [2.434, 3.608, 17.272], [0.84, 6.004, 20.728], [9.925, 3.515, 10.688], [0.819, 4.916, 17.132], [7.95, 2.438, 17.023], [4.352, 8.733, 20.908], [4.35, 0.758, 20.723], [6.098, 0.727, 22.675], [6.214, 4.808, 19.034], [2.596, 5.979, 22.674], [9.601, 9.851, 21.217], [7.846, 2.014, 22.312], [2.87, 7.317, 18.234], [7.847, 7.263, 22.31], [0.833, 0.995, 18.574], [2.796, 2.017, 18.462], [9.618, 4.882, 19.12], [4.348, 2.016, 22.306], [4.347, 3.482, 20.917], [4.365, 0.604, 18.621], [5.942, 7.285, 18.452], [9.598, 8.416, 22.744], [1.692, 6.537, 14.196], [7.75, 0.964, 18.492], [6.096, 8.419, 22.732], [4.316, 6.014, 18.668], [4.348, 7.268, 22.301], [2.514, 4.879, 19.11], [6.096, 3.168, 22.741], [6.162, 10.101, 19.101], [0.844, 3.479, 20.917], [9.595, 5.974, 22.68], [7.854, 8.728, 20.919], [9.598, 8.83, 17.526], [9.593, 4.598, 21.21], [9.594, 3.166, 22.737], [5.79, 7.314, 15.543], [8.028, 4.93, 17.152], [7.919, 6.267, 18.613], [2.594, 4.6, 21.21], [0.748, 7.748, 17.033], [2.601, 8.418, 22.731], [2.408, 9.039, 16.862], [9.601, 0.726, 22.689], [9.598, 3.576, 17.575], [3.042, 7.834, 15.397], [2.595, 3.168, 22.737], [2.601, 9.851, 21.206], [7.853, 0.752, 20.732], [4.349, 6.003, 20.724], [0.645, 10.226, 17.025], [0.846, 2.015, 22.309], [2.602, 0.727, 22.674], [5.772, 1.969, 18.126], [0.708, 2.42, 17.106], [4.449, 9.666, 17.158], [6.316, 3.775, 17.184], [6.098, 4.6, 21.211], [7.844, 3.475, 20.917], [0.845, 7.265, 22.308], [9.535, 2.1, 18.948], [9.666, 7.394, 18.969], [7.845, 6.003, 20.728], [0.947, 6.335, 18.539], [2.916, 1.799, 13.112], [2.495, 10.048, 18.96], [0.843, 0.756, 20.728], [8.057, 7.602, 17.063], [6.104, 9.851, 21.206], [6.254, 8.616, 16.998], [-0.118, 0.634, 14.481], [4.29, 4.527, 17.334], [8.373, 0.914, 11.397], [1.575, 4.432, 12.808], [6.453, 1.427, 12.573], [2.98, 2.745, 15.531], [7.408, 1.168, 11.976], [2.352, 4.774, 12.004], [2.675, 10.552, 15.304], [7.813, 10.081, 17.032], [3.728, 5.818, 14.719], [2.743, 6.749, 14.74]]}, "run_times": ["melt and quench of 2 cells with the learned potential PET-MAD, 64 runs (156 atoms): 2,138 to 4,787 s each on 4 vCPUs (AMD EPYC, Intel Xeon).", "r²SCAN relaxation, 121 runs (156 atoms): 128 to 679 s each on 16 vCPUs (AMD EPYC, Intel Xeon).", "HSE06 single point, 3 runs (156 atoms): 426 to 552 s each on 16 vCPUs (AMD EPYC)."]}